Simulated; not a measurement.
{"formula": "FeAlO3", "space_group": "R-3", "property": "effective masses", "method": {"name": "r²SCAN+U without spin–orbit coupling or phonons, as the bare bands' conductivity masses, averaged over each edge's carriers at 300 K", "program": "The DFT code and BoltzTraP2 26.3.1"}, "notes": ["A carrier's mass is the harmonic mean over directions.", "The distance to the next band is the least at one k-point, among the states within 0.1 eV of the edge.", "The moments are held in their order, which a real crystal may have lost at 300 K. Another order, even of nearly the same energy, can halve or double a heavy mass.", "Values are capped at 50 mₑ. A heavier mass is only rough, and the interpolation's noise can make it far too light.", "These masses can depend strongly on the U, and with the same U two codes differed by a quarter in one of our tests. Real carriers in such a crystal may hop as small polarons, which are left out.", "The remaining notes are on the crystal's structure and ground state.", "In our tests on oxides, the gap in r²SCAN with a U missed measured ones by 0.5 eV on average, and was about as often too wide as too narrow.", "r²SCAN+U can choose the wrong magnetic order, or give one to a crystal that really has none."], "caution": "Some of these results are doubtful; see the notes after them.", "values": {"electron_mass_mₑ": 5.0, "electron_masses_by_direction_mₑ": {"in the ab plane": 3.4, "along c": "over 50"}, "electron_density_of_states_mass_mₑ": 16, "effective_density_of_conduction_states_at_300_K_per_cm3": 1.6e+21, "distance_to_the_next_conduction_band_of_its_spin_eV": 0.0, "hole_mass_mₑ": 4.8, "hole_masses_by_direction_mₑ": {"in the ab plane": 3.3, "along c": 41}, "hole_density_of_states_mass_mₑ": 10, "effective_density_of_valence_states_at_300_K_per_cm3": 8e+20, "distance_to_the_next_valence_band_of_its_spin_eV": 0.0}, "structure": {"cell": {"a": 4.913, "c": 13.465}, "sites": [["Fe", "6c", 0, 0, 0.1404], ["Al", "6c", 0, 0, 0.3476], ["O", "18f", 0.0149, 0.3127, 0.2543]], "relaxed_in": "r²SCAN+U (U = 2.5 eV on Fe)", "starting_structure": "a calculated one from the Materials Project"}, "ground_state": {"method": "r²SCAN+U", "program": "dft", "energy_above_hull_meV_per_atom": 38, "magnetic_order": "antiferromagnetic"}, "notes_on_the_results": {"notes": ["Electrons: 3.37 mₑ in the ab plane and 230 along c, with a harmonic mean of 5.02. Their density-of-states mass, with all bands and valleys, is 15.8 mₑ. At the edge's own wavevector, the next band of its spin lies 0.19 eV higher. Among the states within 0.1 eV of the edge, that vertical distance falls to zero.", "The magnetic cell is twice as large as the crystal's primitive cell. That folds the bands, so the next band can be the same one, brought from another wavevector.", "The remaining notes are on the crystal's structure and ground state.", "Another structure of this formula, one from the Materials Project in space group Pna2_1, lies 17 meV per atom below the crystal."], "on_the_method": {"known_error": "We have no test on magnets or on bands as narrow as its electrons' and holes', whose masses depend strongly on the functional and the U, and whose real carriers often hop as small polarons."}}, "run_times": {"this_property": ["r²SCAN+U single point with band energies, 6 runs (20 atoms, 256 k-points, spin-polarised): from 6 s (bands at 1 k-point) to 41 s (bands at 320 k-points) on 16 vCPUs, summing to 2.3 min.", "BoltzTraP2, band interpolation and Boltzmann transport (20 atoms, 14 bands, 428 irreducible k-points): 11 s on 4 vCPUs (AMD EPYC).", "Together these used 38 vCPU-minutes."]}}